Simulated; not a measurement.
{"formula": "Lu3Ga5O12", "space_group": "Ia-3d", "property": "self-trapping of a carrier as a small polaron", "of": {"carrier": "electron"}, "method": {"name": "r²SCAN supercell at one k-point, searched from several distortions in PBEsol, with the carrier's self-interaction avoided by taking its energy from an orbital of the distorted, neutral cell and its forces from a run with a twentieth of it", "program": "VASP 6.6.1, with our DFT code for the permittivities", "known_error": "In 34 cases in oxides and halides, of which only three were free holes, it agreed with measurement on whether a carrier traps itself."}, "notes": ["A starting distortion around a single atom was calculated for Ga and Lu, and for no other element.", "The remaining notes are on the crystal's structure and ground state.", "The gap in r²SCAN is typically 20 to 30% too narrow, by our tests."], "structure": {"cell": {"a": 12.172}, "sites": [["Lu", "24c", 0.125, 0, 0.25], ["Ga", "16a", 0, 0, 0], ["Ga", "24d", 0.375, 0, 0.25], ["O", "96h", 0.0266, 0.0569, 0.6505]], "relaxed_in": "r²SCAN", "starting_structure": "a calculated one from the Materials Project"}, "values": {"trapping_energy_eV": 0.0}, "ground_state": {"method": "r²SCAN", "program": "our DFT code", "energy_above_hull_meV_per_atom": 0, "magnetic_order": "none"}, "notes_on_the_results": {"notes": ["The supercell has 80 atoms, and its images lie 10.5 Å apart. In that cell, at one mean-value k-point, away from Γ, VASP relaxed four starting distortions with PBEsol, in which none bound the electron, and then the likeliest of them with r²SCAN. In r²SCAN, at that k-point, the undistorted cell's lowest empty orbital is 49% on O, 39% on Ga and 12% on Lu, counting only what lies within spheres about the atoms, which would miss much of it if it is s-like.", "No self-trapped electron was found. From the likeliest starting structure it spread too far to count as localised in both functionals, even when the forces that it exerts on the atoms were artificially increased. So the trapping energy is given as 0. A large polaron, wider than the cell, isn't ruled out."]}, "run_times": {"this_property": ["Our DFT code, r²SCAN single point (80 atoms, 3×3×3 k-mesh): 17 s on 16 vCPUs (AMD EPYC).", "Our DFT code, r²SCAN DFPT Γ-point phonons, permittivity and Born charges with their ground state (80 atoms, 3×3×3 k-mesh, further k-points of its own for the field's response): 8.7 min on 16 vCPUs (AMD EPYC).", "pydefect, finite-size charge corrections, 2 runs: 2 to 3 s each on 4 vCPUs."]}}